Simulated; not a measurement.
{"formula": "Au5Bi4", "space_group": "I4/mmm", "property": "optical response and colour of a metal", "method": {"name": "r²SCAN", "program": "dft", "known_error": "In our tests on 21 metals, its reflectance near 633 nm missed the measured one by 4 percentage points in the median, but by 19 to 28 in copper, TiN and AuAl₂, and in an earlier test by 38 in VN."}, "notes": ["The spectrum is that of independent particles, without local fields or spin–orbit coupling. The free electrons' damping isn't calculated, but taken as 0.1 eV. The transitions between bands are smeared by 0.1 eV, and their lifetimes, which would smooth peaks and dips, are left out.", "A reflectance is a flat surface's at normal incidence, and the colour is that of its mirror reflection in daylight. They and ε are means over polarisations. The film is free-standing and has that mean ε, and the sunlight is AM1.5G. The sphere is far smaller than the wavelength, and a value for a range is a mean over photon energy.", "r²SCAN puts the filled d bands of Au too high, so any transitions from them begin too low, in a true metal by some tenths of an eV.", "The lowest plasmon is taken as the first energy at which ε₁ rises through zero with an ε₂ under 2, or under 5 if that zero is sharp. The strongest peak of energy loss can lie far higher. Over 8 eV ε₁ often grazes zero, so the plasmon can be many eV wide, and another zero could have counted. Its energy hasn't been tested against measurement."], "structure": {"cell": {"a": 9.798, "c": 4.423}, "sites": [["Au", "2a", 0, 0, 0], ["Au", "8h", 0.331, 0.331, 0], ["Bi", "8i", 0.2921, 0, 0]], "relaxed_in": "r²SCAN", "starting_structure": "a calculated one from the Alexandria database"}, "values": {"unscreened_plasma_energy_of_free_electrons_eV": 5.1, "least_unscreened_plasma_energy_over_polarisations_eV": 4.56, "polarisation_of_plasmon_and_onset": "along c", "lowest_plasmon_eV": 11.23, "interband_onset_eV": null, "reflectance_percent": {"450 nm": 63, "550 nm": 66, "633 nm": 67, "650 nm": 67}, "permittivity_at_633_nm": {"ε1": -11, "ε2": 29}, "interband_ε2": {"0.5 eV": 63, "0.75 eV": 55, "1 eV": 54, "1.25 eV": 43, "1.5 eV": 40, "2 eV": 28, "3 eV": 16, "5 eV": 6.0}, "plasmonic_quality_−ε1/ε2_at_633_nm": 0.36, "colour_CIELAB": {"L*": 85, "a*": 0, "b*": 2, "C*": 2}, "sunlight_absorbed_by_an_opaque_piece_percent": 32, "daylight_through_a_10_nm_film_percent": 16, "width_of_hyperbolic_range_eV": 0.0, "absorption_of_a_small_sphere_in_water_um2_per_um3": {"400 to 700 nm": 12, "700 to 1350 nm": 3.2}, "mean_interband_ε2_from_800_to_2500_nm": 51}, "ground_state": {"method": "r²SCAN", "program": "dft", "energy_above_hull_meV_per_atom": 108, "magnetic_order": "none"}, "notes_on_the_results": {"notes": ["The free electrons' plasma energy is 5.10 eV (4.6 across c and 6.0 along c). The plasmon is given for light polarised along c, where the crystal conducts best. With the transitions between bands, the lowest plasmon lies at 11.23 eV, where that polarisation's ε₁ rises through zero and ε₂, with the free electrons' part, is 1.4.", "For light polarised along c, the ε₂ of the transitions between bands is already over 1 at 0.3 eV, the lowest energy that is looked at, so no onset is given. A clear window, in which it stays under 1 just above the plasmon, is looked for only where the plasmon lies under 5 eV.", "The absorption of a small sphere of it in water has no strong, clear peak between 0.5 and 5 eV, but rises to 88 μm² per μm³ by 5 eV. The sphere's plasmon needs ε₁ near −3.5 and a small ε₂.", "From 0.75 eV to 1.09 eV, ε₁ is negative for one polarisation and positive for another, and that is the widest of several such stretches. But to count as hyperbolic it has to be larger in size than ε₂ in both, and no such range is 0.05 eV wide. Within that stretch it comes nearest at 0.88 eV, where ε is 6.0 + 56i across c and −30 + 68i along c.", "The remaining notes are on the crystal's structure and ground state.", "Spin–orbit coupling takes the ground state's density of states at the Fermi level from 0.32 to 0.39 per eV per atom."]}, "run_times": {"this_property": ["r²SCAN single point with independent-particle optics (9 atoms, 320 k-points, 80-point k-mesh for the optics, 139 bands, k·p interpolation between the k-points): 2.4 min on 4 vCPUs (Intel Xeon)."]}}